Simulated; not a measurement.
{"formula": "CaGeO2(OH)2", "space_group": "Cc", "property": "relaxed structure and formation energy", "method": {"name": "r²SCAN", "program": "dft", "known_error": "On oxides and halides in our tests, it missed measured formation enthalpies by 0.07 eV per atom and volumes by 1% on average. Its competing phases and elements may have used any of our builds. Put on one zero, their energies agreed within 0.13 meV per atom in nine of ten, but about one magnetic run in fifty ended in another state."}, "notes": ["A learned potential took the relaxation's first steps, and DFT finished it. No distortion of lower symmetry was looked for, except any that an order of spins or orbitals brings, so the crystal may be unstable against one.", "The hull is built from a list of measured and predicted phases of these elements, in the same method. Most of those were relaxed by a learned potential and then loosely by DFT, which in a few left the potential's cell as it was.", "The formation energy leaves out zero-point energy, which matters with so much hydrogen.", "A label such as O1 counts that element's sites, in the structure's order.", "The formation energy is relative to fcc Ca, diamond Ge, O₂ molecules and H₂ molecules.", "Our list of phases has no other structure of this formula, so none was compared.", "The gap in r²SCAN is typically 20 to 30% too narrow, by our tests."], "structure": {"cell": {"a": 6.516, "b": 10.146, "c": 5.971, "beta": 122.04}, "sites": [["Ca", "4a", 0, 0.11, 0], ["Ge", "4a", 0.0027, 0.3806, 0.5082], ["O", "4a", 0.0985, 0.2437, 0.3949], ["O", "4a", 0.2152, 0.0698, 0.7662], ["O", "4a", 0.2273, 0.4982, 0.6141], ["O", "4a", 0.4782, 0.1809, 0.2753], ["H", "4a", 0.0761, 0.3855, 0.922], ["H", "4a", 0.1465, 0.1726, 0.5335]], "relaxed_in": "r²SCAN", "before_relaxation": {"source": "a guess, made by putting other elements into another crystal's structure, and relaxing or resizing it with learned potentials", "space_group": "Cc", "cell": {"a": 6.519, "b": 10.15, "c": 5.982, "beta": 122.22}, "sites": [["Ca", "4a", 0, 0.11, 0], ["Ge", "4a", 0.0023, 0.3801, 0.5078], ["O", "4a", 0.0973, 0.2434, 0.3939], ["O", "4a", 0.2141, 0.0699, 0.7668], ["O", "4a", 0.2284, 0.497, 0.6132], ["O", "4a", 0.4799, 0.1804, 0.2764], ["H", "4a", 0.0783, 0.3867, 0.9219], ["H", "4a", 0.1455, 0.1724, 0.5326]]}}, "values": {"formation_energy_eV_per_atom": -1.98, "energy_above_hull_meV_per_atom": 0, "cohesive_energy_eV_per_atom": 4.73, "band_gap_eV": 4.66, "gap_is_direct": false, "least_direct_gap_eV": 4.7, "density_g_per_cm3": 3.55, "volume_Å3_per_atom": 10.46, "magnetic_order": "none", "dimensions_of_bonding": 3, "is_polar": true, "nearest_neighbours_Å": {"O–H": 1.01, "Ge–O": 1.73, "Ca–O": 2.33}, "neighbours": {"Ca": "8 O at 2.33 to 2.77 Å", "Ge": "4 O (2 at 1.73 and 2 at 1.80 Å) [GeO₄ tetrahedron, angles 106 to 116°]", "O1 and O4": "1 H at 1.01 to 1.02 Å, 1 Ge at 1.80 Å and 2 Ca at 2.47 to 2.77 Å", "O2 and O3": "1 H at 1.57 to 1.60 Å (bonded to another atom), 1 Ge at 1.73 Å and 2 Ca at 2.33 to 2.48 Å", "H1 and H2": "1 O at 1.01 to 1.02 Å, facing 1 O at 1.57 to 1.60 Å (O–H···O 171 to 175°)"}, "shortest_distances_of_other_pairs_Å": {"Ca–Ge": 3.25, "Ca–Ca": 3.73, "Ge–Ge": 3.84}, "lowest_mixture_of_other_formulas": [{"formula": "Ca3Ge2O6(OH)2·2H2O", "space_group": "Cc", "share_of_atoms": 0.656, "formation_energy_eV_per_atom": -1.995, "structure_is_by_analogy": true}, {"formula": "CaGe2O5", "space_group": "Pbam", "share_of_atoms": 0.25, "formation_energy_eV_per_atom": -2.285, "structure_is_from": "the Materials Project"}, {"formula": "H2O", "space_group": "Cmc2_1", "share_of_atoms": 0.094, "formation_energy_eV_per_atom": -1.045, "structure_is_from": "the Materials Project"}], "energy_above_that_mixture_meV_per_atom": -2}, "notes_on_the_results": {"notes": ["Through its 8 O, Ca shares edges with 4 Ca and 2 Ge, and corners with 4 Ge. Through its 4 O, Ge shares edges with 2 Ca, and corners with 4 Ca.", "The CaGe₂O₅ in the mixture lies 2 meV per atom below a measured form, which is in space group P-1 (COD 8103645).", "The relaxed crystal is itself among the listed phases, one built by analogy with a form of SrGeO₄H₂.", "No moments survive from a start with parallel spins.", "The band gap is indirect, from a point near k = (0.43, 0.05, 0) to Γ. The least direct gap lies at Γ. Here k is in the reciprocal axes of the conventional cell."]}, "run_times": {"relaxation_and_ground_state": ["The learned potential PET-MAD, first guess at the structure, which DFT may not use (16 atoms): 19 s on 4 vCPUs (AMD EPYC).", "r²SCAN single point (16 atoms, 60 k-points, spin-polarised): 28 s on 4 vCPUs (Intel Xeon).", "r²SCAN single point (16 atoms, 252 k-points): 10 s on 16 vCPUs (Intel Xeon).", "r²SCAN relaxation (16 atoms, 60 k-points, 5 steps): 7 s on 16 vCPUs (AMD EPYC).", "r²SCAN single point with band energies (16 atoms, 60 k-points, bands at 136 k-points): 8 s on 16 vCPUs (AMD EPYC).", "r²SCAN single point with band energies (16 atoms, 60 k-points, bands at 31 k-points): 20 s on 4 vCPUs (Intel Xeon).", "Together these used 11 vCPU-minutes."]}}